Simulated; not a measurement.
{"formula": "BaCu2GeS4", "space_group": "P3_121", "property": "point defect", "of": {"defect": "Ba on Cu's site"}, "method": {"name": "HSE06 supercell at one k-point, with the atoms held where r²SCAN left them after a search in PBEsol, and corrected for its size", "program": "VASP 6.6.1, with our DFT code for the band gap and the permittivities, and pydefect 0.10.1 for the correction"}, "notes": ["Charges from +1 to −1 were calculated, in a supercell of 72 atoms whose images lie 10.8 Å apart. There, at one mean-value k-point, away from Γ, VASP relaxed 13 defect structures with PBEsol, and then, with r²SCAN, the best at each charge that the defect held. A relaxation stops, often at its first step in the second functional, once it is predicted to gain under 4 meV more in the first or 8 meV in the second, and that gain is counted. One that runs out of steps may have up to 50 meV left. The size correction (after Kumagai and Oba) uses a static permittivity of 10.3 to 10.4 by axis.", "The remaining notes are on the crystal's structure and ground state.", "A measured crystal that otherwise matches it is reported with a distortion to a lower symmetry, which the calculated one lacks.", "r²SCAN puts Cu's and Ag's filled d levels too high, so such a compound's gap is typically 0.6 to 1.1 eV too narrow, and can close."], "values": {"host_band_gap_eV": 2.39, "stable_charges": [1, -1], "transition_levels": [{"charges": "+1/-1", "above_valence_band_eV": 1.9, "below_conduction_band_eV": 0.48}]}, "structure": {"cell": {"a": 6.229, "c": 15.446}, "sites": [["Ba", "3a", 0.4318, 0, "1/3"], ["Cu", "6c", 0.0684, 0.4218, 0.4221], ["Ge", "3b", 0.2886, 0, "5/6"], ["S", "6c", 0.0461, 0.5306, 0.0528], ["S", "6c", 0.0944, 0.7632, 0.498]], "relaxed_in": "r²SCAN", "starting_structure": "a measured one from the Crystallography Open Database"}, "ground_state": {"method": "r²SCAN", "program": "our DFT code", "energy_above_hull_meV_per_atom": 0, "magnetic_order": "none"}, "notes_on_the_results": {"notes": ["VASP then ran HSE06 on three of the defect's structures and on the perfect cell, with the atoms held. Those are the states that were stable in r²SCAN or might become so, and the hybrid hasn't tested any other charge. The valence-band top is the perfect cell's highest level, moved by r²SCAN's step from its k-point to the true top, and the gap of 2.4 eV is HSE06's by our DFT code.", "As the Fermi level rises through the gap, the defect's charge goes from +1 to −1. (+1/−1) lies 1.90 eV above the valence-band top and 0.48 eV below the conduction-band bottom. It takes more than one electron at once (negative U), and there the charge 0 lies 0.17 eV higher.", "Counting from the valence-band top, the study from r²SCAN's energies, in the same gap, has (+1/−1) at 1.79 eV.", "At a charge of +1, it has 7 S at 2.99 to 3.50 Å, 2 Ge at 3.34 Å, 1 Ba at 3.41 Å and 1 Cu at 3.42 Å, where Cu had 4 S at 2.33 to 2.39 Å (of which 1 S is now 4.46 Å away), and lies 2.1 Å off the site. At a charge of −1, it has 8 S at 2.97 to 3.59 Å, 1 Cu at 3.29 Å, 1 Ba at 3.39 Å and 2 Ge at 3.47 to 3.52 Å, where Cu had 4 S at 2.33 to 2.39 Å (of which 1 S is now 4.81 Å away), and lies 2.4 Å off the site, and one Ge atom has moved 0.8 Å away from the defect's site.", "At a charge of +1 and −1 it has moved so far that it is really an interstitial beside a vacancy. This Ba has its usual valence at a charge of +1, so at −1 the last electrons may be trapped on the host's atoms beside it. Only the nearest neighbours are listed, so longer bonds may be left out.", "The remaining notes are on the crystal's structure and ground state.", "The crystal's relaxation began in space group P3_1 with 24 atoms in the primitive cell, and ended within 0.03 Å of the higher symmetry of space group P3_121."], "on_the_method": {"known_error": "This sort of defect wasn't checked systematically, but donors' levels deeper than 0.1 eV were 0.3 eV from measured ones on average, and anion vacancies' 0.5 eV."}}, "run_times": {"this_property": ["Our DFT code, r²SCAN single point (24 atoms, 36 k-points): 27 s on 4 vCPUs (Intel Xeon Platinum 8259CL).", "Our DFT code, HSE06 single point with band energies (24 atoms, 36 k-points, bands at 1 k-point): 4.3 min on 16 vCPUs (AMD EPYC).", "Our DFT code, r²SCAN single point with band energies (24 atoms, 50 k-points, bands at 4 k-points): 38 s on 4 vCPUs (Intel Xeon Platinum 8488C).", "Our DFT code, r²SCAN DFPT Γ-point phonons, permittivity and Born charges with their ground state (24 atoms, 50 k-points, further k-points of its own for the field's response): 4.0 min on 16 vCPUs (AMD EPYC).", "pydefect, finite-size charge corrections, 25 runs: 2 to 4 s each on 4 vCPUs, summing to 69 s.", "Its runs, timed or not, include those on the perfect crystal, and the semilocal search for the defect's structures."]}}